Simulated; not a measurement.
{"material": "amorphous Sn₅₉Zn₄₁ oxide", "family": "amorphous oxide semiconductors", "design": {"base": "Sn", "second": "Zn", "second_percent": 41, "third": null, "third_percent": 0, "fourth": null, "fourth_percent": 0}, "nominal_atomic_percent": {"O": 61.39, "Sn": 22.78, "Zn": 15.83}, "method": "The learned potential PET-MAD-S 1.6 cooled 6 melts of about 101 atoms (starting temperature 3300 to 3700 K) at 73 to 240 K/ps, with its pressure corrected to DFT's, to 45% of their starting temperature, and then to 300 K in a few ps. r²SCAN+rVV10 then relaxed each glass's atoms and volume at 0 K. Springs kept the hot anions from pairing. So fast a quench leaves more disorder than a real glass has, and the composition may really crystallise or unmix. VASP then calculated the cells in r²SCAN+rVV10 at one k-point, without spin. A learned potential proposes how the ions follow a strain or a field, and directions in which it slides are pinned. That can leave one cell's modulus a fifth too high. The moduli are Voigt's averages, an upper bound. Neighbours are counted within 1.32 times the cation's usual distance to its three nearest anions, and their means are over the cations. The mean bond length averages each kind of bond's median. The formation energy is from the elements' crystals and molecules, with no correction. The electrons' responses are plain r²SCAN's. The spectrum is of independent electrons on a finer mesh, with the empty bands raised by HSE06's shift. Tauc's line is fitted where α is 30,000 to 200,000 per cm, and no gap is given where it ends well below the cells' lowest transitions. The index is at 633 nm, from ε∞ in a finite field, with that spectrum's dispersion.", "check_against_measurements": {"summary": "Against measurements on dense films and bulk glasses of oxides and oxynitrides, this method's mean error, and its root-mean-square error in a change, were: density 1% low and 5% (45 cases); Young's modulus 18% low and 21% (29 cases); index 1% high and 3% (34 cases); dielectric constant κ 3% low and 37% (76 cases); Tauc gap 13% low and 23% (31 cases, and 1 with no value). Over amorphous materials of all sorts, they were 1% high and 2% for 50 bond lengths, and 1% high and 13% for 53 coordination numbers. No formation energy or thermal conductivity was compared.", "properties": {"density": {"bar": "met", "least_change_taken_as_resolved": "12%"}, "Young's modulus": {"bar": "missed, with an error in a change of 21% (23% among films), against a bar of 11% and 64% for predicting no change", "least_change_taken_as_resolved": "26%"}, "refractive index": {"bar": "missed, with an error in a change of 4.1% among films, against a bar of 3.5% and 19% for predicting no change", "least_change_taken_as_resolved": "7%"}, "dielectric constant κ": {"bar": "missed, with an error in a change of 37% (45% among films), against a bar of 15% and 90% for predicting no change", "least_change_taken_as_resolved": "57%"}, "mean bond length": {"bar": "missed, with an error in a change of 2.7% among films, against a bar of 2% and 22% for predicting no change", "least_change_taken_as_resolved": "4%"}, "mean coordination number": {"bar": "missed, with an error in a change of 13% (15% among films), against a bar of 10% and 69% for predicting no change", "least_change_taken_as_resolved": "17%"}}}, "density_g_per_cm3": {"mean": 6.374, "standard_error": 0.029, "cells": 6}, "youngs_modulus_gpa": {"mean": 122.618, "standard_error": 2.334, "cells": 6}, "static_dielectric_constant": {"mean": 14.862, "standard_error": 0.884, "cells": 4}, "mean_coordination": {"mean": 5.325, "standard_error": 0.025, "cells": 6}, "mean_bond_length_angstrom": {"mean": 2.05, "standard_error": 0.003, "cells": 6}, "formation_energy_ev_per_atom": {"mean": -1.705, "standard_error": 0.005, "cells": 6}, "neighbours": {"O": {"Sn": {"number": 2.156, "median_distance_angstrom": 2.065}, "Zn": {"number": 1.194, "median_distance_angstrom": 2.023}}, "Sn": {"O": {"number": 5.812, "median_distance_angstrom": 2.065}}, "Zn": {"O": {"number": 4.625, "median_distance_angstrom": 2.023}}}, "run_times": ["melt and quench on the learned potential PET-MAD-S 1.6 (with VASP's single points, to correct its pressure), 6 runs (101 atoms): 2,566 to 8,201 s each on 16 vCPUs (AMD EPYC, Intel Xeon).", "r²SCAN+rVV10 relaxation in VASP, 6 runs (101 atoms): 639 to 5,220 s each on 16 vCPUs (AMD EPYC, Intel Xeon).", "r²SCAN response to a field in VASP, 4 runs (101 atoms): 1,847 to 2,637 s each on 16 vCPUs (AMD EPYC).", "r²SCAN+rVV10 force constants in VASP, 4 runs (101 atoms): 1,510 to 3,048 s each on 16 vCPUs (AMD EPYC).", "r²SCAN+rVV10 elastic constants in VASP, 6 runs (101 atoms): 2,369 to 3,392 s each on 16 vCPUs (AMD EPYC, Intel Xeon).", "HSE06 levels in VASP, 4 runs (101 atoms): 202 to 362 s each on 16 vCPUs (AMD EPYC, Intel Xeon).", "r²SCAN optical spectrum in VASP, 4 runs (101 atoms): 1,348 to 2,323 s each on 16 vCPUs (AMD EPYC, Intel Xeon)."]}